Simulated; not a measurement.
{"formula": "K2NaYF6", "space_group": "Fm-3m", "property": "large polarons", "method": {"name": "r²SCAN, by Fröhlich's model and Feynman's solution of it, from the band masses, the Born charges and the vibrations at Γ", "program": "dft", "known_error": "In our tests on six simple semiconductors and halides, the electrons' coupling lay within 20% of the value that follows from measurements in five (listed by Devreese, arXiv:cond-mat/0004497) and was half of it in CuCl (whose measured phonon we took from memory), and holes, edges of d or f bands and compounds of Pb, Bi or Po weren't tested."}, "notes": ["Masses are in electron masses, at the polar phonons' energy from each band edge, and α is the Fröhlich coupling. The model leaves out short-range forces, which can trap a carrier whatever its α.", "The remaining notes are on the crystal's structure and ground state.", "The gap of a halide in r²SCAN is typically 25 to 35% too narrow, by our tests."], "caution": "Some of these results are doubtful; see the notes after them.", "values": {"electron_frohlich_coupling": null, "electron_polaron_binding_meV": null, "electron_polaron_mass_m_e": null, "hole_frohlich_coupling": null, "hole_polaron_binding_meV": null, "hole_polaron_mass_m_e": null, "mean_longitudinal_polar_phonon_meV": null}, "structure": {"cell": {"a": 8.727}, "sites": [["K", "8c", 0.25, 0.25, 0.25], ["Na", "4a", 0, 0, 0], ["Y", "4b", 0.5, 0.5, 0.5], ["F", "24e", 0.2536, 0, 0]], "relaxed_in": "r²SCAN", "starting_structure": "a calculated one from the Materials Project"}, "ground_state": {"method": "r²SCAN", "program": "dft", "energy_above_hull_meV_per_atom": 50, "magnetic_order": "none"}, "notes_on_the_results": {"notes": ["A vibration at Γ is imaginary, at 94i cm⁻¹, so the crystal would distort. That vibration's kinetic energy is 100% F.", "ε∞ is 1.97. What follows is for the undistorted crystal, and leaves out any vibration that stays imaginary with the long wave's own field. By the others, 1/ε∞ − 1/ε₀, as a mean over directions, is 0.502. The longitudinal polar modes that screen most lie between 15 and 64 meV. One mean stands for them only roughly. Of all this, only ε∞ counts as a value.", "Electrons, at Γ: the conductivity mass is 0.56, and α uses ⟨√m⟩² = 0.56. Summed over the polar modes, α is 8.52, and with a mean phonon of 29 meV the length √(ħ/2mω) is 15.3 Å. The polaron is bound by 306 meV, and its mass is 26. The polaron's binding and mass are unsure, since so strongly coupled a carrier may well trap itself and hop, which a large polaron's model doesn't describe. None of these numbers for the electrons counts as a value, since the crystal would distort.", "Holes, at Γ: the conductivity mass is 5.0, and α uses ⟨√m⟩² = 6.0, over 3 bands. Summed over the polar modes, α is 27.97, and with a mean phonon of 29 meV the length √(ħ/2mω) is 4.7 Å. The polaron is bound by 2480 meV, and its mass is 92000. With the band's anisotropy, the coupling is taken to add to the polaron's mass as α = 31.34 would in a round band. The bands' mixing, which is left out, would make the polaron heavier. By direction and band, the masses run from about 3.0 to 53 or more, so one mass stands for them only roughly. The polaron's binding and mass are unsure, since so strongly coupled a carrier may well trap itself and hop, which a large polaron's model doesn't describe. None of these numbers for the holes counts as a value, since the crystal would distort."]}, "run_times": {"this_property": ["r²SCAN DFPT Γ-point phonons, permittivity and Born charges with their ground state (10 atoms, 4×4×4 k-mesh, further k-points of its own for the field's response): 37 s on 4 vCPUs (AMD EPYC).", "r²SCAN single point with band energies (10 atoms, 4×4×4 k-mesh, bands at 49 k-points): 9 s on 4 vCPUs (AMD EPYC).", "Together these used 3.1 vCPU-minutes."]}}